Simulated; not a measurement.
{"formula": "Sc2NiRhIn4", "space_group": "Amm2", "property": "Bader charges", "method": {"name": "r²SCAN, with Bader's analysis of the density", "program": "our DFT code", "known_error": "In our tests on over 100 crystals, our DFT code's and VASP's mean charges of an element differed by 0.01 e in the median, and by about 0.3 e at most, in perchlorates, where our DFT code's match a calculation with all the electrons."}, "notes": ["Sites are numbered by element in the order of the structure's list, and are given only where an element's atoms differ by 0.05 e or more.", "A Bader charge is not an oxidation state: in a salt it's usually smaller, and in an alloy it also counts how the atoms share the space.", "Our own script averages the atoms' charges, and gives any maximum of the density on a bond between two like atoms of a non-metal or metalloid to those atoms.", "Electrons between the atoms, as in an electride, count as an atom's unless the density has a maximum there."], "structure": {"cell": {"a": 7.466, "b": 4.217, "c": 9.957}, "sites": [["Sc", "2a", 0, 0, 0], ["Sc", "2b", 0.5, 0, 0.1379], ["Ni", "2a", 0, 0, 0.2806], ["Rh", "2b", 0.5, 0, 0.855], ["In", "4c", 0.1956, 0, 0.7092], ["In", "4c", 0.2916, 0, 0.4272]], "relaxed_in": "r²SCAN", "starting_structure": "a calculated one from the Open Quantum Materials Database"}, "values": {"mean_charges_e": {"Sc": 1.55, "Ni": -0.97, "Rh": -1.42, "In": -0.18}, "charges_of_unlike_sites_e": {"Sc1": 1.52, "Sc2": 1.57, "In1": -0.21, "In2": -0.14}, "mean_basin_volumes_Å3": {"Sc": 12.8, "Ni": 18.0, "Rh": 23.2, "In": 22.5}}, "ground_state": {"method": "r²SCAN", "program": "our DFT code", "energy_above_hull_meV_per_atom": 39, "magnetic_order": "none"}, "run_times": {"this_property": ["Our DFT code, r²SCAN single point with Bader charges (8 atoms, 600 k-points): 96 s on 4 vCPUs (Intel Xeon)."]}}